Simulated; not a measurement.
{"formula": "Fr2RbSbBr6", "space_group": "Fm-3m", "property": "relaxed structure and formation energy", "method": {"name": "r²SCAN+rVV10", "program": "dft", "known_error": "On compounds with a large volume per atom in our tests, it missed measured formation enthalpies by 0.06 eV per atom and volumes by 1.7% on average."}, "notes": ["A learned potential took the relaxation's first steps, and DFT finished it. No distortion of lower symmetry was looked for, except any that an order of spins or orbitals brings, so the crystal may be unstable against one.", "The values with spin–orbit coupling rest on a further run, with no atom moved. All the others leave it out.", "The hull is built from a list of measured and predicted phases of these elements, in the same method. Most of those were relaxed by a learned potential and then loosely by DFT, which in a few left the potential's cell as it was.", "Our list of phases has no other structure of this formula, so none was compared.", "Nearly all the compounds of Fr from which the hull is built are copies of like elements' compounds, so a missing competing phase is likelier than usual.", "Francium has no stable isotope, so this crystal is radioactive.", "The gap of a halide in r²SCAN+rVV10 is typically 25 to 35% too narrow, by our tests.", "With spin–orbit coupling a gap in r²SCAN+rVV10 is usually too narrow, so it needn't be nearer the real one than the gap without."], "values": {"formation_energy_eV_per_atom": -1.472, "energy_above_hull_meV_per_atom": 55, "band_gap_eV": 3.12, "gap_is_direct": true, "least_direct_gap_eV": 3.12, "density_g_per_cm3": 4.47, "volume_Å3_per_atom": 42.12, "magnetic_order": "none", "formation_energy_with_spin_orbit_eV_per_atom": -1.465, "band_gap_with_spin_orbit_eV": 2.98, "least_direct_gap_with_spin_orbit_eV": 2.98, "dimensions_of_bonding": 3, "is_polar": false, "nearest_neighbours_Å": {"Sb–Br": 2.78, "Rb–Br": 3.17, "Fr–Br": 4.21}, "neighbours": {"Fr": "12 Br at 4.21 Å [FrBr₁₂ cuboctahedron]", "Rb": "6 Br at 3.17 Å [RbBr₆ octahedron]", "Sb": "6 Br at 2.78 Å [SbBr₆ octahedron]", "Br": "1 Sb at 2.78 Å, 1 Rb at 3.17 Å and 4 Fr at 4.21 Å"}, "lowest_mixture_of_other_formulas": [{"formula": "Fr3Sb2Br9", "space_group": "P-3m1", "share_of_atoms": 0.7, "formation_energy_eV_per_atom": -1.33, "structure_is_by_analogy": true}, {"formula": "RbBr", "space_group": "Pm-3m", "share_of_atoms": 0.2, "formation_energy_eV_per_atom": -1.985, "structure_is_from": "the Materials Project"}, {"formula": "FrBr", "space_group": "Pm-3m", "share_of_atoms": 0.1, "formation_energy_eV_per_atom": -1.992, "structure_is_by_analogy": true}], "energy_above_that_mixture_meV_per_atom": 55}, "structure": {"cell": {"a": 11.899}, "sites": [["Fr", "8c", 0.25, 0.25, 0.25], ["Rb", "4a", 0, 0, 0], ["Sb", "4b", 0.5, 0.5, 0.5], ["Br", "24e", 0.2663, 0, 0]], "relaxed_in": "r²SCAN+rVV10", "before_relaxation": {"source": "a guess, made by putting other elements into another crystal's structure, with its cell estimated from like compounds, by learned potentials and a fit to DFT's volumes", "space_group": "Fm-3m", "cell": {"a": 12.141}, "sites": [["Fr", "8c", 0.25, 0.25, 0.25], ["Rb", "4a", 0, 0, 0], ["Sb", "4b", 0.5, 0.5, 0.5], ["Br", "24e", 0.2674, 0, 0]]}}, "notes_on_the_results": {"notes": ["The formation energy is relative to bcc Fr (a calculated form, as the solid has never been made), bcc Rb, rhombohedral Sb and solid Br₂.", "The RbBr in the mixture lies 3 meV per atom below its usual form, which is in space group Fm-3m (COD 9009737).", "The relaxed crystal is itself among the listed phases, one built by analogy with a form of Cs₂RbSbBr₆.", "No moments survive from a start with parallel spins.", "The band gap is direct, at L."]}, "run_times": {"relaxation_and_ground_state": ["The learned potential PET-MAD, first guess at the structure, which DFT may not use (10 atoms): 21 s on 4 vCPUs (Intel Xeon).", "r²SCAN+rVV10 single point, 2 runs (10 atoms): 15 s (16 k-points) and 58 s (3×3×3 k-mesh, spin-polarised) on 4 vCPUs (Intel Xeon).", "r²SCAN+rVV10 relaxation (10 atoms, 3×3×3 k-mesh, 5 steps): 74 s on 4 vCPUs (Intel Xeon).", "r²SCAN+rVV10 relaxation (10 atoms, 5×5×5 k-mesh, 2 steps): 9 s on 16 vCPUs (AMD EPYC).", "r²SCAN+rVV10 single point with band energies, 2 runs (10 atoms, 3×3×3 k-mesh): 18 s (bands at 12 k-points) and 32 s (bands at 22 k-points) on 4 vCPUs (Intel Xeon).", "r²SCAN+rVV10+SOC single point with band energies, 2 runs (10 atoms, 16 k-points): 50 s (bands at 8 k-points) and 2.0 min (with a search for the band edges over many further k-points) on 16 vCPUs (Intel Xeon).", "Together these used 62 vCPU-minutes."]}}